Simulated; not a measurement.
{"step": "Rh(acac)(cod)* + H* → Rh(cod)* + Hacac*", "covered_by": "H*, 16 in the cell, or 10.2 a nm²", "abbreviations": {"Hacac": "acetylacetone (enol), C5H8O2", "acac": "acetylacetonate, C5H7O2", "cod": "1,5-cyclooctadiene, C8H12"}, "face": "Rh(111)", "about": "Part of a network of reactions for the thermal atomic layer deposition of Rh on itself. The slab was cut from the crystal at rev-vdW-DF2's lattice (a = 3.811 Å), and is 6.6 Å thick, with its lowest 50% of atoms held. In rev-vdW-DF2's tests of this slab with Cl, CO and an adatom, a finer k-mesh than the energies' moved an energy of adsorption by up to 0.01 eV (0.6%), a wider cell (where the site was the same) by 0.04 eV (2.1%), and more held layers by 0.06 eV (3.0%), where the percentages are of those energies' mean size. The clean slab has no moment in rev-vdW-DF2, but r²SCAN+rVV10 has a magnetic state that is 3 meV an atom lower, which isn't used.", "method": "Plane-wave PAW DFT in our DFT code. rev-vdW-DF2 made the structures and vibrations, from starts that learned potentials proposed, and r²SCAN+rVV10, optB88-vdW and RPBE are single points on those structures. optB88-vdW is close kin to rev-vdW-DF2, so their agreement shows little. RPBE has no dispersion, so it binds large fragments too weakly, to the slab and to each other. A star marks what is adsorbed. Energies are electronic, with no zero-point energy unless they say so. PET-MAD ran with D3 dispersion. The slab is Rh100, with its lowest 50 atoms held, in a cell of 1.57 nm² by 27.5 Å, with a dipole correction. Its k-mesh is 2×2 shifted for structures and 3×3 for energies, which are extrapolated from a Gaussian smearing of 0.2 eV. Each energy had a search for lower electronic states. rev-vdW-DF2's also tested for a magnet, and the other methods have spin only where it found one. In a bond or a structure the slab's atoms are marked (s) and the layer's (l), and z is from the slab's highest atom under the layer alone. Atoms count as bonded within 1.22 times the sum of their covalent radii plus 0.1 Å, and hollows of different stacking aren't told apart. Wavenumbers are with the slab held still, so by the reduced mass the stretch of a bond to one of its atoms is too low, by up to about half where that atom is much the lighter. The layer is held still too, so the stretch of a heavy atom's bond to one of its light atoms can be several times too low. The layer's copies are spectators, and whatever the equation names is added to them. Every structure has that same count, which stay whole on the slab but are arranged anew, and its energy is taken against the layer alone, as its own search arranged it, which needn't be the lowest way. What is added can squeeze the spectators into the rest of a small cell, which can cost more than on a wide face at this coverage. Only a metal atom that is added, bare or in a complex, may bond to spectators, and not if one of its ligands is their like. Any other bond to one counts as another species, and so as another step. Whether such a layer would form, or last at a process's temperature, isn't tested here. Each reactant and product is at its lowest found, in a cell of its own with the whole layer. But Rh(acac)(cod)* was sought by landing the free molecule, so a lower form may lie behind a barrier. A path may pass through such a form, and the values still count from the given one.", "the_layer_alone_in_rev-vdW-DF2": {"copies_by_their_bonds": {"H to 3 Rh": 16}}, "search": "The learned potential PET-MAD began 32 scans, tried tops in 48 further arrangements of the spectators, and refined the lowest. DFT tried 3 of its lowest paths, and a lower one may exist. Moves between sites, of the spectators too, are taken to be faster than the step.", "known_errors": ["Against 15 barriers of small molecules on Ru, Rh, Ir and NiAl, derived from measurements (three are those of functionals that match molecular beams, one of them RPBE), the mean absolute error was 0.41 eV (46% of the mean size) in rev-vdW-DF2, 0.50 (55%) in r²SCAN+rVV10, 0.35 (39%) in optB88-vdW and 0.16 (18%) in RPBE. On average rev-vdW-DF2 put the 7 from the gas 0.56 eV (77%) too low, the 5 splittings on the surface 0.29 eV (31%) too low and the 3 recombinations 0.28 eV (22%) too high. In rev-vdW-DF2, 29 differences between them of over 0.2 eV (0.87 on average) were 58% off, and 86% had the right sign. So rev-vdW-DF2 missed our pass mark (0.2 eV and 25%, with differences under 50% off and 85% right in sign). RPBE met it. Trends between faces are barely tested. No measured case had a halogen, a precursor or a large ligand, or was on Mo or a silicide.", "In all 26 whole reactions that were checked against tabulated enthalpies (of metal halides, carbonyls and RuO₄), all four methods put the way from the gaseous precursor to the film too far uphill, by a mean 1.6 to 1.9 eV a molecule (47% to 57% of the mean size). Their spread doesn't show this error, and how it's shared among the steps is unknown.", "That check is of clean faces. Among spectators only two values were checked, water's binding among O on Ru and CO's barrier to burning among O on Rh (with 0.44 of a layer, against the measured 0.5), and the mean absolute error was 0.18 eV (20% of the mean size) in rev-vdW-DF2, 0.33 (37%) in r²SCAN+rVV10, 0.18 (21%) in optB88-vdW and 0.27 (30%) in RPBE. These are too few for a pass.", "A lower arrangement may exist. A fragment that is no step's reactant has seldom had such a start.", "Of 161 random states and tops on covered faces, a search twice as long from another seed found one lower by over 0.1 eV for 29 (18%), by 1.12 eV at most, and only a higher one for 25. It found one for 1 of the 2 that had none.", "In 14 random cases with no spin in the narrower cells, VASP's r²SCAN+rVV10 gave the saddles' heights over their two ends within 0.008 eV of this program's on average (1.0% of their mean size), and 0.04 eV at worst."], "outcome": "The top is a saddle that was converged on DFT's forces, with a negative curvature along its mode. DFT relaxations from its two sides gave the structures before and after it. Those could stop at 0.05 eV/Å, so either may be a shelf and no true minimum. It's the highest point of a path of several stages, not all of which DFT followed.", "top_above_the_reactants_eV": {"covered": {"rev-vdW-DF2": 1.26, "r²SCAN+rVV10": 1.48, "optB88-vdW": 1.26, "RPBE": 1.13, "range": "0.35 eV, 27% of their mean size (0.22 eV without RPBE)"}}, "rates": {"about": "By transition-state theory, at kT/h over the highest in free energy of the top and the two sides, with no tunnelling, diffusion or count of equivalent paths. Where two fragments meet, a constant is per site, and is to be multiplied by both coverages. The adsorbate's atoms vibrate harmonically on a rigid slab, with imaginary modes and those under 50 cm⁻¹ raised to that, which understates the entropy of what is loosely bound. They leave out the layer's own vibrations and the entropy of its arrangements. The products apart have no energy here, so no rise to them is counted.", "°C": [200, 300, 400], "forward": {"rev-vdW-DF2_zero_point_change_to_the_top_eV": -0.09, "rev-vdW-DF2_prefactor_over_the_top_at_300_°C_per_s": "1.2e+14", "log10_rate_constant_per_s": {"rev-vdW-DF2": [1.5, 3.8, 5.4], "r²SCAN+rVV10": [-0.8, 1.9, 3.8], "optB88-vdW": [1.6, 3.8, 5.5], "RPBE": [2.9, 4.9, 6.4], "range": [3.7, 3.0, 2.6], "range_without_RPBE": [2.4, 1.9, 1.7]}}}, "in_rev-vdW-DF2": {"apart": {"Rh(acac)(cod)*": "Rh to 2 Rh; C to 1 Rh (×3); O to 1 Rh (×2)", "H*": "H to 3 Rh"}, "along_the_path": {"before": {"eV_against_the_top_on_the_structures_mesh": -0.71, "parting_Rh1–O15_Å": 2.14, "forming_O7–H36_Å": 2.48, "bonded": "Rh to 3 Rh; C to 1 Rh (×2); O to 1 Rh; H to 1 Rh"}, "top": {"eV_against_the_top_on_the_structures_mesh": 0.0, "parting_Rh1–O15_Å": 2.18, "forming_O7–H36_Å": 1.27, "bonded": "Rh to 3 Rh; C to 1 Rh (×2); O to 1 Rh; H to 1 Rh"}, "after": {"eV_against_the_top_on_the_structures_mesh": -0.35, "parting_Rh1–O15_Å": 2.48, "forming_O7–H36_Å": 1.0, "bonded": "Rh to 3 Rh; C to 1 Rh (×2); O to 1 Rh"}}, "at_the_top": {"bonds_to_the_slab_Å": {"Rh1–Rh(s)": [2.81, 2.88, 3.0], "C8–Rh(s)": [2.21], "C10–Rh(s)": [2.19], "O15–Rh(s)": [2.06], "H36–Rh(s)": [1.84]}, "own_bonds_Å": {"C2–C6": 1.5, "C6–O7": 1.3, "C6–C8": 1.43, "C8–C10": 1.49, "C10–C11": 1.52, "Rh1–O15": 2.18, "C10–O15": 1.38, "Rh1–C16": 2.12, "Rh1–C18": 2.15, "C16–C18": 1.41, "C18–C20": 1.51, "C20–C23": 1.54, "Rh1–C26": 2.15, "C23–C26": 1.52, "Rh1–C28": 2.14, "C26–C28": 1.42, "C28–C30": 1.51, "C16–C33": 1.52, "C30–C33": 1.54}, "bader_charge_e": 0.07, "bader_charges_e": {"Rh1": 0.52, "C2": 0.02, "C6": 0.69, "O7": -1.07, "C8": -0.1, "C10": 0.5, "C11": 0.03, "O15": -1.01, "C16": -0.07, "C18": -0.08, "C20": 0.04, "C23": 0.05, "C26": -0.07, "C28": -0.07, "C30": 0.06, "C33": 0.05}, "work_function_eV": {"the_layer_alone": 5.46, "with_it": 4.16}, "wavenumbers_cm-1": "1080i 45 50 61 70 85 92 106 120 125 156 163 168 173 199 214 237 244 252 277 291 319 351 363 375 378 420 425 466 489 496 510 551 559 632 665 680 772 783 793 799 812 821 847 853 863 873 919 931 948 959 963 966 983 997 998 1003 1005 1050 1077 1078 1136 1156 1162 1167 1192 1204 1216 1226 1270 1284 1302 1317 1335 1337 1341 1356 1379 1385 1398 1415 1418 1419 1422 1433 1444 1451 1456 1462 2828 2835 2896 2898 2901 2925 2930 2947 2955 2965 2971 2985 2989 2994 2999 3033 3034 3041 3050", "to_the_nearest_spectators_Å": ["H36–H(l) 1.85", "H22–H(l) 2.26", "H5–H(l) 2.36"]}}, "notes": ["Some of the clean face's values are from a cell of another width.", "The clean face's top is no saddle."], "doubts": ["Some of these results are doubtful; see the notes after them."], "notes_on_the_results": {"doubts": ["Past the top the new bond has formed, but the products are still joined. DFT didn't follow the rest of the way, so the barrier may be too low."]}, "run_times": ["a search for a fragment's layers with the learned potential PET-MAD (137 atoms): 1,607 s on 16 vCPUs (AMD EPYC).", "anneals by molecular dynamics, and relaxations with a learned potential, and not DFT (116 atoms): 69 s on one shared H100.", "relaxations with a learned potential, and not DFT (116 atoms): 1 s on one shared H100.", "rev-vdW-DF2 relaxation of a slab in our DFT code, 4 runs (116 atoms): 57 to 90 s each on 16 vCPUs (AMD EPYC).", "rev-vdW-DF2 single point on a slab in our DFT code, with a search for lower electronic states, 4 runs (116 to 152 atoms): 74 to 1,315 s each on 16 vCPUs (AMD EPYC).", "a search for a fragment's poses with the learned potential PET-MAD (135 atoms): 2,110 s on 16 vCPUs (AMD EPYC).", "a search for a step's saddles with the learned potential PET-MAD, 2 runs (136 to 152 atoms): 3,282 to 9,016 s each on 16 vCPUs (AMD EPYC, Intel Xeon).", "a search for a fragment's poses among spectators with the learned potential PET-MAD (151 atoms): 1,781 s on 16 vCPUs (Intel Xeon).", "rev-vdW-DF2 search for a saddle and its ends in our DFT code, with the learned potential PET-MAD choosing the steps (152 atoms): 5,475 s on 16 vCPUs (Intel Xeon).", "r²SCAN+rVV10 single point on a slab in our DFT code, with a search for lower electronic states, 2 runs (116 to 152 atoms): 467 to 533 s each on 16 vCPUs (AMD EPYC).", "optB88-vdW single point on a slab in our DFT code, with a search for lower electronic states, 2 runs (116 to 152 atoms): 119 to 243 s each on 16 vCPUs (AMD EPYC).", "RPBE single point on a slab in our DFT code, with a search for lower electronic states, 2 runs (116 to 152 atoms): 121 to 373 s each on 16 vCPUs (AMD EPYC, Intel Xeon).", "rev-vdW-DF2 force constants of an adsorbate by finite differences in our DFT code, 6 runs (152 atoms): 1,586 to 7,323 s each on 16 vCPUs (AMD EPYC, Intel Xeon)."]}